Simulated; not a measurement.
{"formula": "CaMg4Pd2", "space_group": "P4_2/mnm", "property": "optical response and colour of a metal", "method": {"name": "r²SCAN", "program": "dft", "known_error": "In our tests on 21 metals, its reflectance near 633 nm missed the measured one by 4 percentage points in the median, but by 19 to 28 in copper, TiN and AuAl₂, and in an earlier test by 38 in VN."}, "notes": ["The spectrum is that of independent particles, without local fields or spin–orbit coupling. The free electrons' damping isn't calculated, but taken as 0.1 eV. The transitions between bands are smeared by 0.1 eV, and their lifetimes, which would smooth peaks and dips, are left out.", "A reflectance is a flat surface's at normal incidence, and the colour is that of its mirror reflection in daylight. They and ε are means over polarisations. The film is free-standing and has that mean ε, and the sunlight is AM1.5G. The sphere is far smaller than the wavelength, and a value for a range is a mean over photon energy.", "The lowest plasmon is taken as the first energy at which ε₁ rises through zero with an ε₂ under 2, or under 5 if that zero is sharp. The strongest peak of energy loss can lie far higher. Over 8 eV ε₁ often grazes zero, so the plasmon can be many eV wide, and another zero could have counted. Its energy hasn't been tested against measurement."], "values": {"unscreened_plasma_energy_of_free_electrons_eV": 5.59, "least_unscreened_plasma_energy_over_polarisations_eV": 5.32, "polarisation_of_plasmon_and_onset": "along c", "lowest_plasmon_eV": 10.24, "interband_onset_eV": null, "reflectance_percent": {"450 nm": 63, "550 nm": 74, "633 nm": 77, "650 nm": 78}, "permittivity_at_633_nm": {"ε1": -14, "ε2": 9.4}, "interband_ε2": {"0.5 eV": 59, "0.75 eV": 53, "1 eV": 33, "1.25 eV": 24, "1.5 eV": 18, "2 eV": 8.8, "3 eV": 5.5, "5 eV": 2.9}, "plasmonic_quality_−ε1/ε2_at_633_nm": 1.5, "colour_CIELAB": {"L*": 89, "a*": -2, "b*": 9, "C*": 9}, "sunlight_absorbed_by_an_opaque_piece_percent": 24, "daylight_through_a_10_nm_film_percent": 39, "width_of_hyperbolic_range_eV": 0.0, "absorption_of_a_small_sphere_in_water_um2_per_um3": {"400 to 700 nm": 28, "700 to 1350 nm": 3.1}, "mean_interband_ε2_from_800_to_2500_nm": 37}, "structure": {"cell": {"a": 8.166, "c": 4.414}, "sites": [["Ca", "2a", 0, 0, 0], ["Mg", "8i", 0.1659, 0.5854, 0], ["Pd", "4f", 0.2674, 0.2674, 0]], "relaxed_in": "r²SCAN", "starting_structure": "a calculated one from the Alexandria database"}, "ground_state": {"method": "r²SCAN", "program": "dft", "energy_above_hull_meV_per_atom": 29, "magnetic_order": "none"}, "notes_on_the_results": {"notes": ["The free electrons' plasma energy is 5.59 eV (5.3 across c and 6.1 along c). The plasmon is given for light polarised along c, where the crystal conducts best. With the transitions between bands, the lowest plasmon lies at 10.24 eV, where that polarisation's ε₁ rises through zero and ε₂, with the free electrons' part, is 0.86.", "For light polarised along c, the ε₂ of the transitions between bands is already over 1 at 0.3 eV, the lowest energy that is looked at, so no onset is given. A clear window, in which it stays under 1 just above the plasmon, is looked for only where the plasmon lies under 5 eV.", "At 633 nm, by axis, ε is −13 + 11i across c and −16 + 5.9i along c. Depending on the polarisation, it reflects 73% across c and 85% along c, a contrast of 12 points.", "The absorption of a small sphere of it in water has no strong, clear peak between 0.5 and 5 eV, but rises to 153 μm² per μm³ by 5 eV. The sphere's plasmon needs ε₁ near −3.5 and a small ε₂."]}, "run_times": {"this_property": ["r²SCAN single point with independent-particle optics (14 atoms, 192 k-points, 96-point k-mesh for the optics, 203 bands, k·p interpolation between the k-points): 2.4 min on 4 vCPUs (Intel Xeon)."]}}